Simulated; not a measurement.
{"formula": "Ag2Zn", "space_group": "P-62m", "property": "orbital make-up of the electronic states", "method": {"name": "r²SCAN, with Löwdin's projections of the states", "program": "our DFT code", "known_error": "In our tests on 61 crystals, our DFT code and VASP agreed within 0.05 eV on a centre and 1 point on a share nine times in ten, but another choice of orbitals often changes a share by 10 to 60% of itself, and typically moves a centre by 0.1 eV, or by 0.3 for an early metal's d and 0.7 for a metal's p."}, "notes": ["Our DFT code projects the states on free atoms' orbitals, made orthogonal by Löwdin's method, and our own script averages over energy, so counts and shares are approximate.", "A shell's centre is the mean energy of the middle 80% of its filled states, over all its element's atoms, and its marks are the means around their 10% and 90% points. Its count includes its share of the bonds, so a formally empty shell has one too.", "In our tests against measurement (in arXiv:1505.05245 and arXiv:2007.11150), r²SCAN put the d states of Zn and Cd 1.6 to 3.2 eV too high.", "Energies are from the Fermi level, and states are counted down to −12 eV, or −17 for Zn 3d. A shell may have gaps between its marks, so its centre is a mean and needn't be a level. Weight in a distant band can pull a mark far out, and the centre too.", "Densities of states are of both spins, and are converged to about 5%, except beside narrow peaks and in dips. Those at the Fermi level are averaged over about 0.1 eV, so beside a steep edge they take in its tail."], "caution": "Some of these results are doubtful; see the notes after them.", "values": {"filled_shells": {"Ag 4d": {"electrons_per_atom": 9.9, "centre_eV": -5.08, "lower_mark_eV": -6.5, "upper_mark_eV": -3.9}, "Zn 3d": {"electrons_per_atom": 10.0, "centre_eV": -7.69, "lower_mark_eV": -7.9, "upper_mark_eV": -6.8}}, "states_at_the_fermi_level_per_eV_per_atom": 0.26, "mean_states_per_eV_per_atom_in_ranges_from_the_fermi_level": {"−1.5 to 0 eV": 0.27, "−0.3 to 0 eV": 0.24, "0 to 0.3 eV": 0.23, "0 to 1.5 eV": 0.22}, "shares_at_the_fermi_level_percent": {"Ag 4d": 9, "Zn 3d": 1, "the rest": 90}, "states_at_the_fermi_level_per_eV_per_atom_of_its_element": {"Ag 4d": 0.036, "Zn 3d": 0.004}}, "structure": {"cell": {"a": 7.497, "c": 2.985}, "sites": [["Ag", "3f", 0.371, 0, 0], ["Ag", "3g", 0.7048, 0, 0.5], ["Zn", "1a", 0, 0, 0], ["Zn", "2d", "1/3", "2/3", 0.5]], "relaxed_in": "r²SCAN", "starting_structure": "a calculated one from the Alexandria database"}, "ground_state": {"method": "r²SCAN", "program": "our DFT code", "energy_above_hull_meV_per_atom": 0, "magnetic_order": "none"}, "notes_on_the_results": {"notes": ["Within 1.5 eV of the Fermi level the density of states, per eV and atom and averaged over about 0.1 eV, is highest (0.32) at −1.10 eV. Within 1.5 eV of the Fermi level it is lowest (0.20) at +1.05 eV.", "The rest of the states lies in shells that aren't named, such as most elements' outer s, or in no orbital, as between the atoms. At the Fermi level it is so large that the named shells are a poor description. Most metals' empty p shells aren't projected on, so their neighbours' counts and shares take in part of that weight.", "The remaining notes are on the crystal's structure and ground state.", "Only estimates put some other structures of this formula higher, so one may still be lower. They rest partly on a stored DFT result in our DFT code's r²SCAN, and partly on structures that a learned potential relaxed, and DFT didn't."]}, "run_times": {"this_property": ["Our DFT code, r²SCAN single point with density of states (9 atoms, 432 k-points, 2,200-point k-mesh for the density of states): 72 s on 4 vCPUs (AMD EPYC)."]}}